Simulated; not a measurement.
{"formula": "CsNaBe2F6", "space_group": "C2/c", "property": "orbital make-up of the electronic states", "method": {"name": "r²SCAN, with Löwdin's projections of the states", "program": "our DFT code", "known_error": "In our tests on 61 crystals, our DFT code and VASP agreed within 0.05 eV on a centre and 1 point on a share nine times in ten, but another choice of orbitals often changes a share by 10 to 60% of itself, and typically moves a centre by 0.1 eV, or by 0.3 for an early metal's d and 0.7 for a metal's p."}, "notes": ["Our DFT code projects the states on free atoms' orbitals, made orthogonal by Löwdin's method, and our own script averages over energy, so counts and shares are approximate.", "A shell's centre is the mean energy of the middle 80% of its filled states, over all its element's atoms, and its marks are the means around their 10% and 90% points. Its count includes its share of the bonds, so a formally empty shell has one too.", "What a shell has below the lowest energy that is counted, as in the 2s bands of N, O and F, is left out, so its count can be short.", "Energies are from the valence-band top, and states are counted down to −12 eV, or −17 for Cs 5p. A shell may have gaps between its marks, so its centre is a mean and needn't be a level. Weight in a distant band can pull a mark far out, and the centre too.", "The shares of the highest filled and the lowest empty state are means over any states that are degenerate with them. Those within 0.3 eV can differ, since a flatter band nearby can outweigh that state.", "The empty d shell of Cs isn't projected on, so the other atoms' shares take in part of that weight.", "These states are calculated without spin–orbit coupling, which would split Cs 5p.", "The remaining notes are on the crystal's structure and ground state.", "The gap of a halide in r²SCAN is typically 25 to 35% too narrow, by our tests."], "caution": "Some of these results are doubtful; see the notes after them.", "structure": {"cell": {"a": 10.218, "b": 10.611, "c": 5.25, "beta": 99.01}, "sites": [["Cs", "4e", 0, 0.1934, 0.25], ["Na", "4e", 0, 0.6, 0.25], ["Be", "8f", 0.2252, 0.0764, 0.8121], ["F", "8f", 0.1245, 0.4323, 0.1387], ["F", "8f", 0.1593, 0.2039, 0.7759], ["F", "8f", 0.1747, 0.004, 0.0502]], "relaxed_in": "r²SCAN", "starting_structure": "a calculated one from the Alexandria database"}, "values": {"filled_shells": {"Cs 5p": {"electrons_per_atom": 5.9, "centre_eV": -4.07, "lower_mark_eV": -4.6, "upper_mark_eV": -1.8}, "F 2p": {"electrons_per_atom": 5.7, "centre_eV": -1.74, "lower_mark_eV": -4.0, "upper_mark_eV": -0.4}}, "shares_within_0.3_eV_of_the_valence_band_top_percent": {"F 2p": 96, "the rest": 4}, "shares_within_0.3_eV_of_the_conduction_band_bottom_percent": {"F 2p": 1, "the rest": 99}, "shares_of_the_highest_filled_state_percent": {"F 2p": 95, "the rest": 5}, "shares_of_the_lowest_empty_state_percent": {"the rest": 100}}, "ground_state": {"method": "r²SCAN", "program": "our DFT code", "energy_above_hull_meV_per_atom": 35, "magnetic_order": "none"}, "notes_on_the_results": {"notes": ["The highest energy at which Cs 5p holds most of the states is −4.10 eV, with no empty range between that and the next filled states.", "The rest of the states lies in shells that aren't named, such as most elements' outer s, or in no orbital, as between the atoms. At the conduction-band bottom it is so large that the named shells are a poor description. Most metals' empty p shells aren't projected on, so their neighbours' counts and shares take in part of that weight."]}, "run_times": {"this_property": ["Our DFT code, r²SCAN single point with density of states (20 atoms, 80 k-points, 704-point k-mesh for the density of states): 45 s on 16 vCPUs (Intel Xeon)."]}}